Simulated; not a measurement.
{"material": "amorphous Al₀.₆Er₀.₄O₁.₅ on Si", "family": "amorphous insulators on silicon, germanium and other cubic channels", "design": {"channel": "Si", "host": "Al", "guest": "Er", "share": 0.4, "nitrogen": 0}, "what": "one cell of amorphous Al₀.₆Er₀.₄O₁.₅", "formula": "Al26Er18O66", "method": "Quenched from the melt with the learned potential PET-MAD, which also gave the vibrations, and relaxed with its cell in r²SCAN (our DFT code). The gap with vibrations is from one snapshot, so its difference from the gap at rest is noisy. A gap is at Γ. It passes over one filled level for every 20 anions, and up to as many empty ones that are spread over fewer than ten atoms. The optical permittivity is from r²SCAN in VASP.", "check_against_measurements": {"summary": "This method failed its check, against internal photoemission from one group on 12 channels and photoemission from seven groups on silicon. Between channels, a change in the insulator's conduction edge over the channel's valence edge was 0.68 eV off (root mean square), where 0.5 was allowed and predicting no change gives 0.70. A change of insulator was 0.69 eV off for electrons, against 0.64, and 0.87 for holes, against 0.92. Without silica, both were about twice as far off as predicting no change. Against internal photoemission, the conduction edges of insulators other than silica lay 0.5 eV too low on silicon, on average, and 0.5 eV too high on germanium. Barriers for holes were 0.7 eV too high on average, and Al₂O₃'s and HfO₂'s on silicon 0.9 to 2.3 eV too high. Nine of the alloy channels weren't compared, SiGe among them. The channel's gap, which the barrier for electrons subtracts, is unchecked, as are the density, the permittivity and the bonds.", "properties": {}}, "known_limit": "Where our DFT code holds a lanthanide's 4f shell in the core, it uses pslibrary's PAW files with an added f projector. That projector was set by agreement with VASP, so a repeat in VASP isn't wholly independent.", "caveats": ["The learned potential treated Er as Y. DFT has Er with its 4f shell in the core, so the edges leave out any 4f levels.", "By our own rule, a cell is partly crystallised if its cations' strongest Bragg peak is over half a perfect crystal's. Glassy ones have 0.15 to 0.4 of it, and some lie between.", "The hybrid's gaps of these glasses can miss those of real films by about 2 eV either way. Silica's is 9.9 eV against a measured 8.9 (Afanas'ev and Stesmans, 2000)."], "quench_ps": 14.1, "partly_crystallised": false, "density_g_cm3": 5.556, "optical_permittivity_zz": 3.12, "gap_ev": {"r2scan": 4.35, "hse06": 5.384, "dielectric_dependent_pbe0": 6.793, "dielectric_dependent_pbe0_with_vibrations": 6.581}, "cations": {"Al": {"anions_around": 4.385, "median_bond_angstrom": 1.781}, "Er": {"anions_around": 6.556, "median_bond_angstrom": 2.276}}, "largest_force_left_ev_angstrom": 0.014, "structure_from_learned_potential": {"lattice_angstrom": [[11.382, 0.0, 0.0], [0.0, 11.382, 0.0], [0.0, 0.0, 11.382]], "sites_fractional": [["O", 0.7785, 0.9154, 0.4309], ["Er", 0.8554, 0.0036, 0.0488], ["O", 0.5437, 0.2031, 0.8853], ["O", 0.4353, 0.8131, 0.534], ["O", 0.9897, 0.2997, 0.142], ["Er", 0.1503, 0.0372, 0.9448], ["Er", 0.6526, 0.755, 0.0412], ["Er", 0.8953, 0.1656, 0.628], ["Al", 0.4351, 0.9063, 0.2249], ["O", 0.1513, 0.957, 0.7502], ["Al", 0.2046, 0.0961, 0.686], ["O", 0.9521, 0.2729, 0.4604], ["O", 0.303, 0.6709, 0.0305], ["O", 0.8414, 0.7237, 0.5949], ["O", 0.1021, 0.1515, 0.5845], ["O", 0.0515, 0.7439, 0.3177], ["Al", 0.7044, 0.21, 0.8661], ["O", 0.658, 0.0996, 0.2972], ["Er", 0.8773, 0.687, 0.2425], ["O", 0.8429, 0.802, 0.0799], ["Al", 0.5812, 0.7211, 0.3192], ["Al", 0.3577, 0.6891, 0.4465], ["Al", 0.0667, 0.3154, 0.8303], ["O", 0.7261, 0.4606, 0.5289], ["O", 0.0673, 0.049, 0.1188], ["O", 0.4508, 0.0587, 0.1604], ["O", 0.202, 0.3621, 0.4799], ["Al", 0.3166, 0.3321, 0.8008], ["O", 0.9247, 0.3106, 0.77], ["O", 0.3554, 0.286, 0.2151], ["Er", 0.2304, 0.5258, 0.618], ["Al", 0.0411, 0.449, 0.1082], ["O", 0.1977, 0.4433, 0.156], ["O", 0.601, 0.353, 0.0914], ["O", 0.2436, 0.6471, 0.7642], ["Er", 0.5356, 0.4179, 0.9285], ["O", 0.1275, 0.1788, 0.3196], ["Al", 0.6054, 0.669, 0.8071], ["O", 0.6766, 0.6685, 0.2128], ["O", 0.5744, 0.8747, 0.2916], ["Al", 0.9587, 0.6546, 0.6644], ["O", 0.8426, 0.4891, 0.9712], ["O", 0.2308, 0.7372, 0.5317], ["O", 0.6758, 0.8765, 0.6548], ["Er", 0.3134, 0.4224, 0.3471], ["Al", 0.8099, 0.8738, 0.5725], ["Al", 0.4841, 0.1567, 0.7431], ["Al", 0.2729, 0.3193, 0.0853], ["O", 0.6996, 0.3633, 0.825], ["O", 0.0512, 0.5952, 0.5551], ["O", 0.1184, 0.1724, 0.8171], ["Er", 0.5458, 0.4314, 0.5872], ["O", 0.0051, 0.7573, 0.7705], ["Al", 0.3441, 0.8146, 0.0257], ["Al", 0.5663, 0.7654, 0.6096], ["O", 0.7438, 0.1052, 0.7587], ["O", 0.3974, 0.5434, 0.5048], ["O", 0.2524, 0.1722, 0.0424], ["Er", 0.9089, 0.6755, 0.9273], ["O", 0.6707, 0.9528, 0.9406], ["O", 0.6279, 0.6169, 0.6616], ["O", 0.9685, 0.9605, 0.9042], ["O", 0.925, 0.5005, 0.2095], ["Al", 0.6483, 0.9726, 0.3818], ["Al", 0.7896, 0.1707, 0.342], ["O", 0.8827, 0.1013, 0.2432], ["O", 0.3315, 0.1864, 0.7528], ["O", 0.7839, 0.1846, 0.9963], ["O", 0.4862, 0.8459, 0.0761], ["O", 0.5163, 0.299, 0.4163], ["Er", 0.3095, 0.8282, 0.7141], ["O", 0.3517, 0.9651, 0.3496], ["Al", 0.1142, 0.6818, 0.4423], ["Er", 0.1933, 0.686, 0.1914], ["O", 0.5429, 0.034, 0.486], ["O", 0.6239, 0.7064, 0.4674], ["Er", 0.5435, 0.2373, 0.2291], ["O", 0.4256, 0.7047, 0.3067], ["O", 0.7477, 0.1709, 0.4944], ["O", 0.063, 0.6167, 0.0554], ["Er", 0.7982, 0.352, 0.1016], ["Er", 0.4893, 0.0232, 0.9716], ["O", 0.5525, 0.237, 0.6352], ["O", 0.8365, 0.6127, 0.4047], ["Al", 0.0162, 0.1657, 0.2086], ["O", 0.5122, 0.0097, 0.7702], ["Al", 0.8396, 0.431, 0.8253], ["O", 0.2254, 0.5982, 0.3634], ["O", 0.7519, 0.311, 0.2862], ["O", 0.9139, 0.9627, 0.6464], ["O", 0.3132, 0.0094, 0.6056], ["O", 0.5579, 0.6032, 0.9369], ["Al", 0.0033, 0.9108, 0.762], ["Al", 0.7407, 0.6175, 0.5282], ["Er", 0.8608, 0.4273, 0.3915], ["Al", 0.4028, 0.9645, 0.4926], ["O", 0.7356, 0.726, 0.8667], ["Al", 0.591, 0.1835, 0.4977], ["O", 0.1827, 0.3975, 0.7578], ["Er", 0.2569, 0.0775, 0.2171], ["O", 0.9063, 0.5511, 0.7607], ["O", 0.0769, 0.4024, 0.9572], ["O", 0.3335, 0.3818, 0.9524], ["Er", 0.2086, 0.5497, 0.9226], ["Al", 0.6634, 0.9707, 0.7799], ["O", 0.2791, 0.8724, 0.1572], ["O", 0.4265, 0.422, 0.7433], ["Al", 0.1042, 0.2424, 0.461], ["O", 0.4936, 0.765, 0.7542], ["O", 0.3197, 0.9181, 0.916]]}, "structure_after_r2scan": {"lattice_angstrom": [[11.31, -0.085, -0.264], [-0.085, 11.128, -0.146], [-0.264, -0.146, 11.331]], "sites_fractional": [["O", 0.7789, 0.9076, 0.4285], ["Er", 0.8638, 0.0046, 0.0484], ["O", 0.5454, 0.2051, 0.8815], ["O", 0.4292, 0.8119, 0.5282], ["O", 0.9872, 0.3081, 0.1529], ["Er", 0.1546, 0.0279, 0.9444], ["Er", 0.6539, 0.7594, 0.037], ["Er", 0.8968, 0.1611, 0.6364], ["Al", 0.4363, 0.9263, 0.2163], ["O", 0.157, 0.9506, 0.7469], ["Al", 0.202, 0.0918, 0.6829], ["O", 0.9426, 0.2581, 0.442], ["O", 0.308, 0.6668, 0.0359], ["O", 0.8386, 0.7166, 0.6015], ["O", 0.0942, 0.1507, 0.5844], ["O", 0.0536, 0.7474, 0.317], ["Al", 0.706, 0.2112, 0.8693], ["O", 0.6525, 0.1138, 0.3193], ["Er", 0.872, 0.701, 0.2499], ["O", 0.8434, 0.8091, 0.0842], ["Al", 0.5688, 0.7171, 0.3119], ["Al", 0.3507, 0.6812, 0.4467], ["Al", 0.0736, 0.3057, 0.835], ["O", 0.7312, 0.4548, 0.5256], ["O", 0.0566, 0.0565, 0.108], ["O", 0.4566, 0.0738, 0.1522], ["O", 0.1924, 0.3622, 0.4798], ["Al", 0.319, 0.3368, 0.8005], ["O", 0.9278, 0.3078, 0.7766], ["O", 0.3452, 0.2901, 0.2089], ["Er", 0.2303, 0.5223, 0.6168], ["Al", 0.0257, 0.4594, 0.0982], ["O", 0.1964, 0.4619, 0.164], ["O", 0.6014, 0.3565, 0.0957], ["O", 0.2517, 0.6462, 0.7654], ["Er", 0.5355, 0.4181, 0.9326], ["O", 0.1293, 0.1739, 0.3189], ["Al", 0.6087, 0.6642, 0.8033], ["O", 0.6687, 0.6762, 0.2065], ["O", 0.5631, 0.8758, 0.2963], ["Al", 0.958, 0.6411, 0.6654], ["O", 0.8867, 0.4687, 0.9923], ["O", 0.2271, 0.7294, 0.5401], ["O", 0.6757, 0.8737, 0.6509], ["Er", 0.3018, 0.4198, 0.3463], ["Al", 0.8083, 0.868, 0.5723], ["Al", 0.4805, 0.1569, 0.7356], ["Al", 0.2517, 0.3317, 0.0724], ["O", 0.7077, 0.3705, 0.8467], ["O", 0.0419, 0.5818, 0.5491], ["O", 0.1092, 0.1569, 0.8143], ["Er", 0.5447, 0.4292, 0.5837], ["O", 0.02, 0.7498, 0.7632], ["Al", 0.3458, 0.8136, 0.0238], ["Al", 0.5617, 0.7613, 0.6049], ["O", 0.7465, 0.104, 0.7622], ["O", 0.3923, 0.537, 0.5085], ["O", 0.2479, 0.174, 0.0326], ["Er", 0.9231, 0.7088, 0.9263], ["O", 0.6682, 0.9507, 0.9373], ["O", 0.6259, 0.6109, 0.6569], ["O", 0.9731, 0.929, 0.9062], ["O", 0.9312, 0.5189, 0.2185], ["Al", 0.6478, 0.9743, 0.3878], ["Al", 0.8015, 0.182, 0.3568], ["O", 0.8738, 0.1033, 0.2408], ["O", 0.3279, 0.1868, 0.7522], ["O", 0.7853, 0.1818, 0.0016], ["O", 0.4903, 0.8534, 0.0742], ["O", 0.5125, 0.3034, 0.417], ["Er", 0.3133, 0.8269, 0.7112], ["O", 0.3552, 0.9851, 0.3415], ["Al", 0.1073, 0.6783, 0.4432], ["Er", 0.1981, 0.6746, 0.1926], ["O", 0.5451, 0.0298, 0.4941], ["O", 0.6132, 0.6995, 0.463], ["Er", 0.5396, 0.2474, 0.2316], ["O", 0.4126, 0.6852, 0.3041], ["O", 0.7521, 0.1704, 0.5087], ["O", 0.0684, 0.6231, 0.0409], ["Er", 0.7957, 0.3473, 0.1101], ["Er", 0.4909, 0.0245, 0.9647], ["O", 0.5523, 0.2374, 0.6324], ["O", 0.8246, 0.6207, 0.4019], ["Al", 0.0101, 0.1682, 0.2102], ["O", 0.5076, 0.0072, 0.7643], ["Al", 0.8527, 0.4296, 0.8426], ["O", 0.2165, 0.5936, 0.3688], ["O", 0.7556, 0.3209, 0.2928], ["O", 0.9153, 0.9613, 0.6477], ["O", 0.308, 0.0094, 0.5978], ["O", 0.5629, 0.6048, 0.9349], ["Al", 0.0103, 0.9038, 0.7569], ["Al", 0.7335, 0.6133, 0.5243], ["Er", 0.874, 0.4399, 0.3926], ["Al", 0.4002, 0.9669, 0.4884], ["O", 0.7427, 0.7212, 0.8681], ["Al", 0.5947, 0.1836, 0.493], ["O", 0.1795, 0.396, 0.7586], ["Er", 0.2596, 0.0948, 0.2093], ["O", 0.9146, 0.5516, 0.7777], ["O", 0.1087, 0.3795, 0.973], ["O", 0.3387, 0.3905, 0.9526], ["Er", 0.2075, 0.5549, 0.9186], ["Al", 0.6598, 0.9691, 0.777], ["O", 0.2803, 0.8843, 0.1469], ["O", 0.4297, 0.4214, 0.7405], ["Al", 0.0976, 0.2359, 0.4588], ["O", 0.4973, 0.7626, 0.7498], ["O", 0.3235, 0.9147, 0.91]]}, "run_times": ["r²SCAN and HSE06 on the channel's crystal in our DFT code (8 atoms): 26 s on 16 vCPUs (Intel Xeon).", "melt, quench and vibrations of the glass with PET-MAD, 6 runs (110 atoms): 2,093 to 2,158 s each on 4 vCPUs (AMD EPYC).", "r²SCAN relaxation of the glass in our DFT code, 6 runs (110 atoms): 193 to 524 s each on 16 vCPUs (AMD EPYC, Intel Xeon).", "levels of the glass in our DFT code, once with HSE06 and twice with dielectric-dependent PBE0, 6 runs (110 atoms): 209 to 415 s each on 16 vCPUs (AMD EPYC, Intel Xeon).", "melt and quench of the insulator on the channel with PET-MAD, 10 runs (229 atoms): 560 to 1,399 s each on 16 vCPUs (AMD EPYC, Intel Xeon).", "r²SCAN relaxation of the stack in our DFT code, 10 runs (229 atoms): 101 to 388 s each on 16 vCPUs (AMD EPYC, Intel Xeon)."]}